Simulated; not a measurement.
{"formula": "Au3Sb2F18", "space_group": "P2_1/c", "property": "one free layer's structure and bands, and the energy to peel it off the crystal", "method": {"name": "r²SCAN+rVV10, with HSE06 for the gap that is marked so", "program": "dft", "known_error": "Layers with moments or a Hubbard U are all but untested against measurement, and in our tests of r²SCAN+rVV10 on others its exfoliation energies lay within the wide scatter of measurements for three crystals and 35% under the one measurement for a fourth, the gaps of 11 monolayers were on average a fifth narrower than tunnelling spectra give on a substrate (which itself narrows them), and the ionisation energies of three dichalcogenides were within 0.15 eV of the usual values on a substrate, so that with the narrow gaps their affinities came out 0.4 to 0.6 eV too large, while wide-gap BN's ionisation energy was 1.5 eV too small. Those tests were all without HSE06."}, "notes": ["Here k is in the reciprocal vectors of the layer's cell.", "The layer's other figures leave out spin–orbit coupling.", "The free layer keeps the order of spins that it has within the crystal, though the crystal as a whole is antiferromagnetic, and no other was tried.", "The shortest contact between the crystal's layers is F–F.", "The layer was relaxed with about 14 Å of vacuum between its images, keeping its symmetry, and wasn't tested for distortions or unstable vibrations. Its cell is converged to about 0.3% by its stress, with any steps made between relaxations in fixed cells.", "The space group and the ground state are the bulk crystal's, as are the sizes of the errors in the later notes, though their warnings about the method hold for the layer too.", "The remaining notes are on the crystal's structure and ground state.", "Without a U, the gap in r²SCAN+rVV10 of a compound with moments on an open d shell can be several times too narrow.", "With spin–orbit coupling a gap in r²SCAN+rVV10 is usually too narrow, so it needn't be nearer the real one than the gap without.", "r²SCAN+rVV10 can choose the wrong magnetic order, or give one to a crystal that really has none."], "caution": "Some of these results are doubtful; see the notes after them.", "structure": {"free_layer": {"layer_group_in_its_standard_setting": "p-1", "cell": {"a": 8.065, "b": 10.221, "gamma": 90.16}, "columns": ["element", "x", "y", "height_Å", "moment_within_its_sphere_μB"], "atoms": [["Au", 0.6569, 0.8002, -1.156, 0.01], ["Au", 0.8425, 0.2998, -1.134, -0.01], ["Au", 0.0, 0.0, 0.0, 0.56], ["Au", 0.5, 0.5, 0.0, -0.56], ["Au", 0.1575, 0.7002, 1.134, -0.01], ["Au", 0.3431, 0.1998, 1.156, 0.01], ["Sb", 0.1083, 0.543, -2.896, 0.0], ["Sb", 0.3927, 0.0459, -2.887, 0.0], ["Sb", 0.6073, 0.9541, 2.887, 0.0], ["Sb", 0.8917, 0.457, 2.896, 0.0], ["F", 0.2313, 0.6195, -4.252, 0.0], ["F", 0.2727, 0.1257, -4.237, 0.0], ["F", 0.4382, 0.8866, -3.727, 0.0], ["F", 0.0615, 0.3821, -3.704, 0.0], ["F", 0.9035, 0.6096, -3.435, 0.0], ["F", 0.5991, 0.1129, -3.395, 0.0], ["F", 0.2024, 0.9698, -2.087, 0.0], ["F", 0.2966, 0.4674, -2.069, 0.0], ["F", 0.1295, 0.6816, -1.653, 0.0], ["F", 0.3718, 0.1824, -1.619, 0.0], ["F", 0.8519, 0.9088, -1.488, 0.07], ["F", 0.6472, 0.407, -1.476, -0.07], ["F", 0.5146, 0.9575, -1.307, 0.0], ["F", 0.9837, 0.4581, -1.305, 0.0], ["F", 0.4656, 0.6859, -0.962, -0.07], ["F", 0.0344, 0.1871, -0.936, 0.07], ["F", 0.7848, 0.6499, -0.81, 0.0], ["F", 0.7154, 0.149, -0.765, 0.0], ["F", 0.2846, 0.851, 0.765, 0.0], ["F", 0.2152, 0.3501, 0.81, 0.0], ["F", 0.9656, 0.8129, 0.936, 0.07], ["F", 0.5344, 0.3141, 0.962, -0.07], ["F", 0.0163, 0.5419, 1.305, 0.0], ["F", 0.4854, 0.0425, 1.307, 0.0], ["F", 0.3528, 0.593, 1.476, -0.07], ["F", 0.1481, 0.0912, 1.488, 0.07], ["F", 0.6282, 0.8176, 1.619, 0.0], ["F", 0.8705, 0.3184, 1.653, 0.0], ["F", 0.7034, 0.5326, 2.069, 0.0], ["F", 0.7976, 0.0302, 2.087, 0.0], ["F", 0.4009, 0.8871, 3.395, 0.0], ["F", 0.0965, 0.3904, 3.435, 0.0], ["F", 0.9385, 0.6179, 3.704, 0.0], ["F", 0.5618, 0.1134, 3.727, 0.0], ["F", 0.7273, 0.8743, 4.237, 0.0], ["F", 0.7687, 0.3805, 4.252, 0.0]], "relaxed_in": "r²SCAN+rVV10"}, "bulk_crystal": {"cell": {"a": 8.92, "b": 8.259, "c": 9.892, "beta": 118.49}, "sites": [["Au", "2a", 0, 0, 0], ["Au", "4e", 0.1706, 0.1696, 0.3672], ["Sb", "4e", 0.3638, 0.6247, 0.2259], ["F", "4e", 0.0948, 0.2107, 0.6836], ["F", "4e", 0.1393, 0.5241, 0.7435], ["F", "4e", 0.1674, 0.6296, 0.2518], ["F", "4e", 0.1972, 0.1324, 0.9859], ["F", "4e", 0.225, 0.03, 0.5497], ["F", "4e", 0.2588, 0.7151, 0.5737], ["F", "4e", 0.4356, 0.0609, 0.8481], ["F", "4e", 0.4588, 0.1026, 0.3233], ["F", "4e", 0.4819, 0.728, 0.8856]], "relaxed_in": "r²SCAN+rVV10", "starting_structure": "a measured one from the Crystallography Open Database"}}, "values": {"exfoliation_energy_meV_per_Å2": 25.7, "exfoliation_energy_meV_per_atom": 46, "layer_band_gap_eV": 1.23, "layer_gap_is_direct": true, "layer_valence_top_at": "k = (0.5, −0.5)", "layer_conduction_bottom_at": "k = (0.5, −0.5)", "layer_band_gap_hse06_eV": 2.77, "layer_band_gap_with_spin_orbit_eV": 1.07, "layer_ionisation_energy_eV": 9.48, "layer_electron_affinity_eV": 8.25, "layer_magnetic_order": "ferrimagnetic", "layer_net_moment_μB_per_formula_unit": 0.0, "layer_thickness_between_outermost_nuclei_Å": 8.5, "layer_strain_when_freed_percent": {"least": -2.3, "greatest": 3.3}, "layer_spacing_in_the_crystal_Å": 7.84, "shortest_contact_between_layers_Å": 2.76}, "ground_state": {"method": "r²SCAN+rVV10", "program": "dft", "energy_above_hull_meV_per_atom": 0, "magnetic_order": "antiferromagnetic"}, "notes_on_the_results": {"notes": ["The layer changes its shape when it's freed, with atoms moving by up to 0.9 Å.", "Where the edges lie is less sure than the gap, since other valleys may come close.", "In HSE06, by the DFT code, at the same positions and without spin–orbit coupling, the layer's gap is 2.77 eV. The crystal's gap in HSE06 is 2.69 eV.", "In the DFT code's r²SCAN+rVV10, the layer's gap is 1.07 eV with spin–orbit coupling and 1.23 eV without. The edges weren't searched for, so the gap with it may be narrower. The run with the coupling was started with the spins along the layer's normal.", "The remaining notes are on the crystal's structure and ground state.", "The ground state's band edges weren't searched for again with spin–orbit coupling, so its gap with that may be too wide."]}, "run_times": {"this_property": ["r²SCAN+rVV10 single point, 5 runs (46 atoms, spin-polarised): from 36 s (9 k-points, cell with vacuum) to 60 s (36 k-points) on 16 vCPUs (AMD EPYC), summing to 3.6 min.", "r²SCAN+rVV10 relaxation in a fixed cell, 9 runs (46 atoms, 9 k-points, spin-polarised, cell with vacuum): from 70 s (7 steps) to 3.3 min (12 steps) on 16 vCPUs (AMD EPYC), summing to 18 min.", "r²SCAN+rVV10 single point with band energies, 5 runs (46 atoms, spin-polarised, cell with vacuum): from 67 s (4 k-points, bands at 14 k-points) to 2.4 min (9 k-points, bands at 36 k-points) on 16 vCPUs (AMD EPYC), summing to 8.3 min.", "HSE06 single point with band energies, 2 runs (46 atoms, spin-polarised): 2.8 min (4 k-points, bands at 1 k-point, cell with vacuum) and 2.8 min (20 k-points, bands at 2 k-points) on 32 vCPUs (AMD EPYC).", "r²SCAN+rVV10+SOC single point with band energies (46 atoms, 4 k-points, bands at 14 k-points, cell with vacuum): 26 min on 16 vCPUs (AMD EPYC).", "Together these used 18 vCPU-hours."]}}